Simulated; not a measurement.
{"formula": "Ca2Mn2O7", "space_group": "P-1", "property": "Bader charges", "method": {"name": "r²SCAN+U (U = 1.7 eV on Mn), with Bader's analysis of the density", "program": "our DFT code", "known_error": "In our tests on over 100 crystals, our DFT code's and VASP's mean charges of an element differed by 0.01 e in the median, and by about 0.3 e at most, in perchlorates, where our DFT code's match a calculation with all the electrons."}, "notes": ["Sites are numbered by element in the order of the structure's list, and are given only where an element's atoms differ by 0.05 e or more.", "A Bader charge is not an oxidation state: in a salt it's usually smaller, and in an alloy it also counts how the atoms share the space.", "Our own script averages the atoms' charges, and gives any maximum of the density on a bond between two like atoms of a non-metal or metalloid to those atoms.", "The remaining notes are on the crystal's structure and ground state.", "In our tests on oxides, the gap in r²SCAN with a U missed measured ones by 0.5 eV on average, and was about as often too wide as too narrow.", "r²SCAN+U can choose the wrong magnetic order, or give one to a crystal that really has none."], "caution": "The crystal's structure or ground state is in some doubt; see the notes after the results.", "structure": {"cell": {"a": 6.619, "b": 6.881, "c": 6.911, "alpha": 87.23, "beta": 63.37, "gamma": 84.01}, "sites": [["Ca", "2i", 0.2286, 0.4329, 0.23], ["Ca", "2i", 0.2464, 0.8479, 0.8325], ["Mn", "2i", 0.2284, 0.9355, 0.3568], ["Mn", "2i", 0.3034, 0.3406, 0.7352], ["O", "2i", 0.0384, 0.9121, 0.6318], ["O", "2i", 0.1463, 0.1951, 0.9372], ["O", "2i", 0.1619, 0.4459, 0.6029], ["O", "2i", 0.2447, 0.7753, 0.179], ["O", "2i", 0.3743, 0.5157, 0.8533], ["O", "2i", 0.3833, 0.1227, 0.2482], ["O", "2i", 0.4536, 0.7985, 0.4336]], "relaxed_in": "r²SCAN+U (U = 1.7 eV on Mn)", "starting_structure": "a guess, made by putting other elements into another crystal's structure, and relaxing or resizing it with learned potentials"}, "values": {"mean_charges_e": {"Ca": 1.65, "Mn": 2.01, "O": -1.05}, "charges_of_unlike_sites_e": {"O1": -1.03, "O2": -1.07, "O3": -1.07, "O4": -0.98, "O5": -1.12, "O6": -1.01, "O7": -1.04}, "mean_basin_volumes_Å3": {"Ca": 11.9, "Mn": 7.4, "O": 14.5}}, "ground_state": {"method": "r²SCAN+U", "program": "our DFT code", "energy_above_hull_meV_per_atom": 104, "magnetic_order": "antiferromagnetic", "kind_of_order_is_decided_in_this_method": false}, "notes_on_the_results": {"notes": ["The remaining notes are on the crystal's structure and ground state.", "The magnetic order is undecided, since the lowest states are too close to rank with confidence.", "The gap depends on the order: in r²SCAN+U and on the same k-points, another state, with a net moment of 4.0 μB per formula unit, has a gap that is 0.38 eV narrower."]}, "run_times": {"this_property": ["Our DFT code, r²SCAN+U single point with Bader charges (22 atoms, 180 k-points, spin-polarised): 2.1 min on 16 vCPUs (AMD EPYC)."]}}